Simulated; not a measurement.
{"formula": "MoNi3Pt12", "space_group": "P4/mmm", "property": "orbital make-up of the electronic states", "method": {"name": "r²SCAN, with Löwdin's projections of the states", "program": "our DFT code", "known_error": "In our tests on 61 crystals, our DFT code and VASP agreed within 0.05 eV on a centre and 1 point on a share nine times in ten, but another choice of orbitals often changes a share by 10 to 60% of itself, and typically moves a centre by 0.1 eV, or by 0.3 for an early metal's d and 0.7 for a metal's p."}, "notes": ["Our DFT code projects the states on free atoms' orbitals, made orthogonal by Löwdin's method, and our own script averages over energy, so counts and shares are approximate.", "A shell's centre is the mean energy of the middle 80% of its filled states, over all its element's atoms, and its marks are the means around their 10% and 90% points. Its count includes its share of the bonds, so a formally empty shell has one too.", "Energies are from the Fermi level, and states are counted down to −12 eV, or −17 for Mo 4d. A shell may have gaps between its marks, so its centre is a mean and needn't be a level. Weight in a distant band can pull a mark far out, and the centre too.", "Densities of states are of both spins, and are converged to about 5%, except beside narrow peaks and in dips. Those at the Fermi level are averaged over about 0.1 eV, so beside a steep edge they take in its tail.", "The rest of the states lies in shells that aren't named, such as most elements' outer s, or in no orbital, as between the atoms. Most metals' empty p shells aren't projected on, so their neighbours' counts and shares take in part of that weight.", "These states are calculated without spin–orbit coupling, which would split Pt 5d.", "The remaining notes are on the crystal's structure and ground state.", "r²SCAN can give a metal moments that are too large, or that the real one lacks, and can choose the wrong order."], "values": {"filled_shells": {"Mo 4d": {"electrons_per_atom": 5.1, "centre_eV": -3.6, "lower_mark_eV": -6.8, "upper_mark_eV": -0.5}, "Ni 3d": {"electrons_per_atom": 8.7, "centre_eV": -1.95, "lower_mark_eV": -4.2, "upper_mark_eV": -0.4}, "Pt 5d": {"electrons_per_atom": 8.9, "centre_eV": -3.74, "lower_mark_eV": -6.3, "upper_mark_eV": -1.0}}, "states_at_the_fermi_level_per_eV_per_atom": 1.04, "mean_states_per_eV_per_atom_in_ranges_from_the_fermi_level": {"−1.5 to 0 eV": 1.25, "−0.3 to 0 eV": 1.13, "0 to 0.3 eV": 1.03, "0 to 1.5 eV": 0.7}, "shares_at_the_fermi_level_percent": {"Pt 5d": 64, "Ni 3d": 23, "Mo 4d": 8, "the rest": 5}, "states_at_the_fermi_level_per_eV_per_atom_of_its_element": {"Mo 4d": 1.27, "Ni 3d": 1.29, "Pt 5d": 0.89}}, "structure": {"cell": {"a": 3.881, "c": 15.433}, "sites": [["Mo", "1a", 0, 0, 0], ["Ni", "1b", 0, 0, 0.5], ["Ni", "2g", 0, 0, 0.2542], ["Pt", "1c", 0.5, 0.5, 0], ["Pt", "1d", 0.5, 0.5, 0.5], ["Pt", "2h", 0.5, 0.5, 0.2522], ["Pt", "4i", 0, 0.5, 0.1263], ["Pt", "4i", 0, 0.5, 0.3767]], "relaxed_in": "r²SCAN", "starting_structure": "a calculated one from the Alexandria database"}, "ground_state": {"method": "r²SCAN", "program": "our DFT code", "energy_above_hull_meV_per_atom": 31, "magnetic_order": "antiferromagnetic"}, "notes_on_the_results": {"notes": ["Within 1.5 eV of the Fermi level the density of states, per eV and atom and averaged over about 0.1 eV, is highest (1.51) at −0.85 eV. Within 1.5 eV of the Fermi level it is lowest (0.33) at +1.35 eV."]}, "run_times": {"this_property": ["Our DFT code, r²SCAN single point with density of states (32 atoms, 147 k-points, 720-point k-mesh for the density of states, spin-polarised): 8.3 min on 16 vCPUs (Intel Xeon)."]}}